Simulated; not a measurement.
{"formula": "Sc2Ni2BiSb", "space_group": "Pm", "property": "refractive index and optical absorption", "method": {"name": "r²SCAN with spin–orbit coupling, by independent particles, with the shift that would give HSE06's gap without the coupling, and without excitons, local fields or phonons", "program": "dft", "known_error": "In our tests it missed 15 measured gaps of compounds of Tl, Pb or Bi by 0.4 eV on average, mostly too low, and eight refractive indices were 4% too high."}, "notes": ["Each transition is smeared by 0.1 eV, which limits how well an onset is placed.", "The onsets share the error of HSE06's gap. In our tests on eight compounds of Cr, Fe, Co or Ni without moments, HSE06's gap was always wider than the measured one, by 0.5 to 2.3 eV, about as much as it lay above plain r²SCAN's.", "The remaining notes are on the crystal's structure and ground state.", "The ground state's band edges weren't searched for again with spin–orbit coupling, so its gap with that may be too wide. The ground state's two gaps alone don't show whether spin–orbit coupling has inverted the bands.", "Without spin–orbit coupling, the gap in r²SCAN of a compound of Pb, Bi or Po can be far wider than the real one, as it is in PbTe and Bi₂Te₃."], "caution": "Some of these results are doubtful; see the notes after them.", "structure": {"cell": {"a": 8.69, "b": 4.342, "c": 13.032, "beta": 109.45}, "sites": [["Sc", "1a", 0, 0, 0], ["Sc", "1a", 0.2483, 0, 0.5042], ["Sc", "1a", 0.4932, 0, 0.9994], ["Sc", "1a", 0.7472, 0, 0.5016], ["Sc", "1b", 0.1249, 0.5, 0.7509], ["Sc", "1b", 0.3727, 0.5, 0.2526], ["Sc", "1b", 0.6172, 0.5, 0.7484], ["Sc", "1b", 0.8733, 0.5, 0.2535], ["Ni", "1a", 0.1901, 0, 0.8777], ["Ni", "1a", 0.4368, 0, 0.3821], ["Ni", "1a", 0.6771, 0, 0.8723], ["Ni", "1a", 0.9378, 0, 0.3815], ["Ni", "1b", 0.0638, 0.5, 0.1235], ["Ni", "1b", 0.3089, 0.5, 0.6267], ["Ni", "1b", 0.5533, 0.5, 0.1243], ["Ni", "1b", 0.8075, 0.5, 0.6213], ["Bi", "1a", 0.1228, 0, 0.2519], ["Bi", "1a", 0.622, 0, 0.2517], ["Bi", "1a", 0.872, 0, 0.7506], ["Bi", "1b", 0.7466, 0.5, 0.0006], ["Sb", "1a", 0.3713, 0, 0.751], ["Sb", "1b", 0.2475, 0.5, 0.0009], ["Sb", "1b", 0.4968, 0.5, 0.5017], ["Sb", "1b", 0.9977, 0.5, 0.502]], "relaxed_in": "r²SCAN", "starting_structure": "a calculated one from the Open Quantum Materials Database"}, "values": {"refractive_index_at_long_wavelengths": 4.28, "electronic_permittivity": 18.3, "refractive_index_at_589_nm": 4.63, "refractive_index_at_589_nm_by_polarisation": {"perpendicular to the bc plane": 4.57, "along b": 4.67, "along c": 4.65}, "birefringence_at_long_wavelengths": 0.005, "birefringence_at_589_nm": 0.095, "abbe_number": null, "onset_of_direct_absorption_at_1_per_μm_eV": 1.05, "onset_above_band_gap_eV": 0.78, "onset_of_direct_absorption_at_10_per_μm_eV": 1.25, "direct_absorption_at_589_nm_per_μm": 45, "efficiency_of_an_ideal_solar_cell_0.5_μm_thick_by_direct_absorption_percent": 2.3}, "ground_state": {"method": "r²SCAN", "program": "dft", "energy_above_hull_meV_per_atom": 2, "magnetic_order": "none"}, "notes_on_the_results": {"notes": ["Every transition is moved up by 0.02 eV, which without the coupling would make the least direct gap 0.32 eV, as in HSE06. The coupling narrows r²SCAN's least direct gap by 0.04 eV, to 0.26 eV, which the shift makes 0.28 eV. It narrows r²SCAN's band gap by 0.05 eV, and the same change turns the 0.32 eV in HSE06 into 0.27 eV.", "Direct absorption that is under 1 per μm, but can still matter in a thick piece, begins at the least direct gap of 0.28 eV.", "Up to 7 eV, the mean ε₂, smoothed by 0.1 eV, has peaks of 20 at 2.3 eV and 15 at 4.4 eV.", "Light of 589 nm lies above the direct gap, so the index there is the real part of a complex one, which we haven't tested and which can change fast with the wavelength. The mean index doesn't rise from 656 nm to 486, where it is 4.83 and 3.89, so it has no Abbe number.", "Sunlight (AM1.5G) offers 69.0 mA/cm² above the band gap of 0.27 eV, of which a film 500 nm thick on a mirror, with no reflection at its front, absorbs 48.4. With only the radiative loss of a perfect absorber with that gap, a film's efficiency would be 2.3%.", "Without the coupling, by the same functional and shift, absorption would reach 1 per μm at 1.17 eV, which is 0.85 eV above its band gap of 0.32 eV; at 589 nm the absorption would be 45 per μm and the index 4.67; a film's efficiency would be 3.3%.", "The coupling could be strong enough here to have inverted the bands, which this crystal's symmetry wouldn't show. If it has, this isn't an ordinary insulator's spectrum."]}, "run_times": {"this_property": ["r²SCAN single point (24 atoms, 18 k-points): 23 s on 4 vCPUs (AMD EPYC).", "HSE06 single point with band energies (24 atoms, 36 k-points, bands at 4 k-points): 54 s on 32 vCPUs (AMD EPYC).", "r²SCAN+SOC single point with band energies (24 atoms, 36 k-points, with a search for the band edges over many further k-points): 70 s on 16 vCPUs (AMD EPYC).", "r²SCAN+SOC ground state and band symmetries (24 atoms, 48 k-points): 11 min on 16 vCPUs (AMD EPYC).", "r²SCAN+SOC single point with independent-particle optics (24 atoms, 50 k-points, 400-point k-mesh for the optics, 692 bands): 24 min on 16 vCPUs (AMD EPYC).", "r²SCAN single point with independent-particle optics, 2 runs (24 atoms, 346 bands): 3.3 min (80 k-points, k·p interpolation between the k-points) and 3.7 min (50 k-points, 400-point k-mesh for the optics) on 16 vCPUs (AMD EPYC).", "Together these used 12 vCPU-hours."]}}